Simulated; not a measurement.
{"series": "Short-range repulsion between La and another atom", "what_changes": "the other atom's element", "about": "These values are gathered from the members' own records, and the series may have further members that aren't given here. A pair of members is compared in the methods that have both. The methods disagree on it if two put it in opposite orders, each by more than any stated margin, and it's otherwise too close to tell if one is within that margin. Signs are counted likewise. A percentage is null where the mean size is within the margin. Agreement between methods doesn't show that they're right.", "quantities": [{"quantity": "the closest approach at 10 eV, in Å", "methods_and_checks": [{"for": ["H", "He", "Be", "B", "C", "N", "O", "F", "Ne", "Na", "Mg", "Al", "Si", "P", "S", "Cl", "Ar", "K", "Ca", "Sc", "Ti", "V", "Cr", "Mn", "Fe", "Co", "Ni", "Cu", "Zn", "Ge", "As", "Se", "Br", "Kr", "Rb", "Sr", "Y", "Zr", "Nb", "Mo", "Ru", "Rh", "Pd", "Ag", "Cd", "In", "Sn", "Sb", "Te", "Xe", "Cs", "Ba", "La", "Lu", "Hf", "Ta", "W", "Re", "Os", "Ir", "Pt", "Au", "Hg", "Tl", "Pb", "Bi"], "about": "All-electron calculations in PySCF, spin-unrestricted, with scalar relativity (spin-free X2C), Gaussian nuclei, density fitting and no spin–orbit coupling. The basis is Dyall's uncontracted all-electron triple-zeta one, to which we added even-tempered diffuse functions, and d and f functions in its gaps. It has no counterpoise correction. Of the functionals, r²SCAN is the main one, and only ωB97M-V has a term for dispersion. At each distance r²SCAN searched the spins and the numbers of filled σ, π, δ and φ orbitals, in the like double-zeta basis, with real orbitals and the symmetry C2v. It moved one electron at a time, tried the neighbouring distances' configurations and orbitals, and tried opposite spins on the two atoms. The other methods ranked up to twelve of its configurations within 2 eV of its lowest, in that basis. Its own lowest few and each of theirs were then run in the triple-zeta basis, where each method gives its lowest. They all start from r²SCAN's orbitals, so they can miss a state that it puts higher or lacks, as where Hartree–Fock would part the two spins further, or slide into another of the same symmetry. No solution's stability was tested, so one may be a saddle point, and too high. For each free atom, up to eight within 2 eV were run in every method. A d-block atom was also run from every high-spin filling of its s and d orbitals, and of their hybrids. Under about 100 eV, Hartree–Fock then made a like search of its own for the pair, and gives the lower of its two results. MP2 and CCSD(T) weren't run on that search's states. The turning point of a head-on collision with that energy in the centre-of-mass frame, by interpolating each method's energies. MP2 and CCSD(T) freeze the inner shells of heavy pairs. Hartree–Fock has no correlation, so it's also tallied apart. Pairs of noble gases missed our check against 26 curves of 14 pairs, which were fitted to the scattering of fast beams between 1954 and 1974, and mostly come from one review (Leonas, Sov. Phys. Usp. 15, 266 (1973)). At the middles of those curves, from 0.4 to 78 eV, r²SCAN's closest approach is off by a mean 5.4% (the mark was 5%, the signed mean is +3.7% and the worst 13%), CCSD(T)'s by 5.4% and the ZBL formula's by 9.7%. In its changes between pairs, of a mean 0.61 Å, r²SCAN is off by 21% (the mark was a third), with the right sign in 219 of the 222 over 0.1 Å. Other pairs are unchecked."}, {"for": ["Tc"], "about": "All-electron calculations in PySCF, spin-unrestricted, with scalar relativity (spin-free X2C), Gaussian nuclei, density fitting and no spin–orbit coupling. The basis is Dyall's uncontracted all-electron triple-zeta one, to which we added even-tempered diffuse functions, and d and f functions in its gaps. It has no counterpoise correction. Of the functionals, r²SCAN is the main one, and only ωB97M-V has a term for dispersion. At each distance r²SCAN searched the spins and the numbers of filled σ, π, δ and φ orbitals, in the like double-zeta basis, with real orbitals and the symmetry C2v. It moved one electron at a time, tried the neighbouring distances' configurations and orbitals, and tried opposite spins on the two atoms. The other methods ranked up to twelve of its configurations within 2 eV of its lowest, in that basis. Its own lowest few and each of theirs were then run in the triple-zeta basis, where each method gives its lowest. They all start from r²SCAN's orbitals, so they can miss a state that it puts higher or lacks, as where Hartree–Fock would part the two spins further, or slide into another of the same symmetry. No solution's stability was tested, so one may be a saddle point, and too high. For each free atom, up to eight within 2 eV were run in every method. A d-block atom was also run from every high-spin filling of its s and d orbitals, and of their hybrids. Under about 100 eV, Hartree–Fock then made a like search of its own for the pair, and gives the lower of its two results. MP2 and CCSD(T) weren't run on that search's states. Since r²SCAN doesn't keep Tc's d⁵s², every method, with MP2 and CCSD(T), was also run under about 15 eV from the free atoms' Hartree–Fock orbitals, with Tc in that state and any spins opposed, and gives its lowest result. The turning point of a head-on collision with that energy in the centre-of-mass frame, by interpolating each method's energies. MP2 and CCSD(T) freeze the inner shells of heavy pairs. Hartree–Fock has no correlation, so it's also tallied apart. Pairs of noble gases missed our check against 26 curves of 14 pairs, which were fitted to the scattering of fast beams between 1954 and 1974, and mostly come from one review (Leonas, Sov. Phys. Usp. 15, 266 (1973)). At the middles of those curves, from 0.4 to 78 eV, r²SCAN's closest approach is off by a mean 5.4% (the mark was 5%, the signed mean is +3.7% and the worst 13%), CCSD(T)'s by 5.4% and the ZBL formula's by 9.7%. In its changes between pairs, of a mean 0.61 Å, r²SCAN is off by 21% (the mark was a third), with the right sign in 219 of the 222 over 0.1 Å. Other pairs are unchecked."}], "members": [{"member": "H", "r²SCAN": 1.051, "LDA": 1.033, "PBE0": 1.048, "ωB97M-V": 1.04, "Hartree–Fock": 1.085, "MP2": 1.051, "CCSD(T)": 1.049}, {"member": "He", "r²SCAN": 1.292, "LDA": 1.269, "PBE0": 1.292, "ωB97M-V": 1.302, "Hartree–Fock": 1.328, "MP2": 1.311, "CCSD(T)": 1.313}, {"member": "Be", "r²SCAN": 1.4, "LDA": 1.369, "PBE0": 1.401, "ωB97M-V": 1.408, "Hartree–Fock": 1.473, "MP2": 1.427, "CCSD(T)": 1.433}, {"member": "B", "r²SCAN": 1.327, "LDA": 1.297, "PBE0": 1.329, "ωB97M-V": 1.33, "Hartree–Fock": 1.404, "MP2": 1.343, "CCSD(T)": 1.352}, {"member": "C", "r²SCAN": 1.274, "LDA": 1.252, "PBE0": 1.275, "ωB97M-V": 1.277, "Hartree–Fock": 1.337, "MP2": 1.286, "CCSD(T)": 1.293}, {"member": "N", "r²SCAN": 1.242, "LDA": 1.22, "PBE0": 1.241, "ωB97M-V": 1.24, "Hartree–Fock": 1.301, "MP2": 1.248, "CCSD(T)": 1.255}, {"member": "O", "r²SCAN": 1.227, "LDA": 1.207, "PBE0": 1.228, "ωB97M-V": 1.228, "Hartree–Fock": 1.269, "MP2": 1.232, "CCSD(T)": 1.237}, {"member": "F", "r²SCAN": 1.3, "LDA": 1.277, "PBE0": 1.301, "ωB97M-V": 1.3, "Hartree–Fock": 1.341, "MP2": 1.304, "CCSD(T)": 1.308}, {"member": "Ne", "r²SCAN": 1.578, "LDA": 1.544, "PBE0": 1.576, "ωB97M-V": 1.576, "Hartree–Fock": 1.613, "MP2": 1.582, "CCSD(T)": 1.584}, {"member": "Na", "r²SCAN": 1.701, "LDA": 1.671, "PBE0": 1.701, "ωB97M-V": 1.702, "Hartree–Fock": 1.747, "MP2": 1.712, "CCSD(T)": 1.707}, {"member": "Mg", "r²SCAN": 1.744, "LDA": 1.718, "PBE0": 1.748, "ωB97M-V": 1.756, "Hartree–Fock": 1.801, "MP2": 1.766, "CCSD(T)": 1.766}, {"member": "Al", "r²SCAN": 1.673, "LDA": 1.647, "PBE0": 1.675, "ωB97M-V": 1.675, "Hartree–Fock": 1.748, "MP2": 1.686, "CCSD(T)": 1.693}, {"member": "Si", "r²SCAN": 1.626, "LDA": 1.597, "PBE0": 1.626, "ωB97M-V": 1.626, "Hartree–Fock": 1.696, "MP2": 1.643, "CCSD(T)": 1.648}, {"member": "P", "r²SCAN": 1.611, "LDA": 1.578, "PBE0": 1.608, "ωB97M-V": 1.604, "Hartree–Fock": 1.683, "MP2": 1.623, "CCSD(T)": 1.629}, {"member": "S", "r²SCAN": 1.595, "LDA": 1.566, "PBE0": 1.594, "ωB97M-V": 1.595, "Hartree–Fock": 1.655, "MP2": 1.604, "CCSD(T)": 1.612}, {"member": "Cl", "r²SCAN": 1.64, "LDA": 1.607, "PBE0": 1.639, "ωB97M-V": 1.641, "Hartree–Fock": 1.701, "MP2": 1.643, "CCSD(T)": 1.653}, {"member": "Ar", "r²SCAN": 1.822, "LDA": 1.775, "PBE0": 1.819, "ωB97M-V": 1.827, "Hartree–Fock": 1.894, "MP2": 1.834, "CCSD(T)": 1.841}, {"member": "K", "r²SCAN": 1.841, "LDA": 1.794, "PBE0": 1.844, "ωB97M-V": 1.853, "Hartree–Fock": 1.948, "MP2": 1.867, "CCSD(T)": 1.877}, {"member": "Ca", "r²SCAN": 1.767, "LDA": 1.73, "PBE0": 1.781, "ωB97M-V": 1.801, "Hartree–Fock": 1.902, "MP2": 1.819, "CCSD(T)": 1.832}, {"member": "Sc", "r²SCAN": 1.665, "LDA": 1.624, "PBE0": 1.674, "ωB97M-V": 1.687, "Hartree–Fock": 1.808, "MP2": 1.684, "CCSD(T)": 1.709}, {"member": "Ti", "r²SCAN": 1.601, "LDA": 1.551, "PBE0": 1.603, "ωB97M-V": 1.613, "Hartree–Fock": 1.761, "MP2": 1.595, "CCSD(T)": 1.629}, {"member": "V", "r²SCAN": 1.545, "LDA": 1.501, "PBE0": 1.554, "ωB97M-V": 1.557, "Hartree–Fock": 1.726, "MP2": 1.519, "CCSD(T)": 1.572}, {"member": "Cr", "r²SCAN": 1.528, "LDA": 1.478, "PBE0": 1.54, "ωB97M-V": 1.54, "Hartree–Fock": 1.721, "MP2": 1.48, "CCSD(T)": 1.552}, {"member": "Mn", "r²SCAN": 1.485, "LDA": 1.434, "PBE0": 1.507, "ωB97M-V": 1.513, "Hartree–Fock": 1.752, "MP2": 1.424, "CCSD(T)": 1.523}, {"member": "Fe", "r²SCAN": 1.433, "LDA": 1.393, "PBE0": 1.451, "ωB97M-V": 1.458, "Hartree–Fock": 1.682, "MP2": 1.406, "CCSD(T)": 1.467}, {"member": "Co", "r²SCAN": 1.428, "LDA": 1.391, "PBE0": 1.443, "ωB97M-V": 1.449, "Hartree–Fock": 1.656, "MP2": 1.408, "CCSD(T)": 1.454}, {"member": "Ni", "r²SCAN": 1.467, "LDA": 1.436, "PBE0": 1.481, "ωB97M-V": 1.486, "Hartree–Fock": 1.642, "MP2": 1.453, "CCSD(T)": 1.489}, {"member": "Cu", "r²SCAN": 1.559, "LDA": 1.538, "PBE0": 1.578, "ωB97M-V": 1.582, "Hartree–Fock": 1.658, "MP2": 1.574, "CCSD(T)": 1.586}, {"member": "Zn", "r²SCAN": 1.711, "LDA": 1.687, "PBE0": 1.727, "ωB97M-V": 1.733, "Hartree–Fock": 1.805, "MP2": 1.726, "CCSD(T)": 1.744}, {"member": "Ge", "r²SCAN": 1.698, "LDA": 1.667, "PBE0": 1.701, "ωB97M-V": 1.704, "Hartree–Fock": 1.776, "MP2": 1.704, "CCSD(T)": 1.717}, {"member": "As", "r²SCAN": 1.71, "LDA": 1.675, "PBE0": 1.709, "ωB97M-V": 1.707, "Hartree–Fock": 1.787, "MP2": 1.716, "CCSD(T)": 1.725}, {"member": "Se", "r²SCAN": 1.712, "LDA": 1.68, "PBE0": 1.711, "ωB97M-V": 1.715, "Hartree–Fock": 1.776, "MP2": 1.716, "CCSD(T)": 1.727}, {"member": "Br", "r²SCAN": 1.766, "LDA": 1.731, "PBE0": 1.763, "ωB97M-V": 1.767, "Hartree–Fock": 1.829, "MP2": 1.772, "CCSD(T)": 1.782}, {"member": "Kr", "r²SCAN": 1.936, "LDA": 1.889, "PBE0": 1.931, "ωB97M-V": 1.939, "Hartree–Fock": 2.008, "MP2": 1.948, "CCSD(T)": 1.957}, {"member": "Rb", "r²SCAN": 1.951, "LDA": 1.906, "PBE0": 1.949, "ωB97M-V": 1.958, "Hartree–Fock": 2.051, "MP2": 1.971, "CCSD(T)": 1.983}, {"member": "Sr", "r²SCAN": 1.893, "LDA": 1.862, "PBE0": 1.901, "ωB97M-V": 1.922, "Hartree–Fock": 2.007, "MP2": 1.933, "CCSD(T)": 1.948}, {"member": "Y", "r²SCAN": 1.797, "LDA": 1.764, "PBE0": 1.8, "ωB97M-V": 1.814, "Hartree–Fock": 1.904, "MP2": 1.815, "CCSD(T)": 1.837}, {"member": "Zr", "r²SCAN": 1.725, "LDA": 1.683, "PBE0": 1.72, "ωB97M-V": 1.728, "Hartree–Fock": 1.832, "MP2": 1.722, "CCSD(T)": 1.749}, {"member": "Nb", "r²SCAN": 1.664, "LDA": 1.628, "PBE0": 1.664, "ωB97M-V": 1.664, "Hartree–Fock": 1.781, "MP2": 1.654, "CCSD(T)": 1.678}, {"member": "Mo", "r²SCAN": 1.633, "LDA": 1.594, "PBE0": 1.634, "ωB97M-V": 1.633, "Hartree–Fock": 1.763, "MP2": 1.619, "CCSD(T)": 1.648}, {"member": "Tc", "r²SCAN": 1.571, "LDA": 1.536, "PBE0": 1.573, "ωB97M-V": 1.577, "Hartree–Fock": 1.705, "MP2": 1.559, "CCSD(T)": 1.593}, {"member": "Ru", "r²SCAN": 1.542, "LDA": 1.513, "PBE0": 1.547, "ωB97M-V": 1.548, "Hartree–Fock": 1.641, "MP2": 1.534, "CCSD(T)": 1.559}, {"member": "Rh", "r²SCAN": 1.55, "LDA": 1.52, "PBE0": 1.554, "ωB97M-V": 1.556, "Hartree–Fock": 1.63, "MP2": 1.546, "CCSD(T)": 1.564}, {"member": "Pd", "r²SCAN": 1.614, "LDA": 1.589, "PBE0": 1.625, "ωB97M-V": 1.633, "Hartree–Fock": 1.683, "MP2": 1.617, "CCSD(T)": 1.632}, {"member": "Ag", "r²SCAN": 1.735, "LDA": 1.703, "PBE0": 1.748, "ωB97M-V": 1.754, "Hartree–Fock": 1.826, "MP2": 1.747, "CCSD(T)": 1.761}, {"member": "Cd", "r²SCAN": 1.876, "LDA": 1.846, "PBE0": 1.885, "ωB97M-V": 1.893, "Hartree–Fock": 1.956, "MP2": 1.889, "CCSD(T)": 1.908}, {"member": "In", "r²SCAN": 1.877, "LDA": 1.843, "PBE0": 1.879, "ωB97M-V": 1.881, "Hartree–Fock": 1.963, "MP2": 1.878, "CCSD(T)": 1.895}, {"member": "Sn", "r²SCAN": 1.872, "LDA": 1.835, "PBE0": 1.872, "ωB97M-V": 1.876, "Hartree–Fock": 1.948, "MP2": 1.875, "CCSD(T)": 1.888}, {"member": "Sb", "r²SCAN": 1.892, "LDA": 1.854, "PBE0": 1.891, "ωB97M-V": 1.896, "Hartree–Fock": 1.969, "MP2": 1.899, "CCSD(T)": 1.911}, {"member": "Te", "r²SCAN": 1.895, "LDA": 1.859, "PBE0": 1.892, "ωB97M-V": 1.898, "Hartree–Fock": 1.964, "MP2": 1.896, "CCSD(T)": 1.91}, {"member": "Xe", "r²SCAN": 2.074, "LDA": 2.025, "PBE0": 2.069, "ωB97M-V": 2.076, "Hartree–Fock": 2.155, "MP2": 2.079, "CCSD(T)": 2.092}, {"member": "Cs", "r²SCAN": 2.05, "LDA": 2.008, "PBE0": 2.049, "ωB97M-V": 2.058, "Hartree–Fock": 2.155, "MP2": 2.075, "CCSD(T)": 2.087}, {"member": "Ba", "r²SCAN": 1.966, "LDA": 1.938, "PBE0": 1.974, "ωB97M-V": 1.993, "Hartree–Fock": 2.083, "MP2": 2.006, "CCSD(T)": 2.023}, {"member": "La", "r²SCAN": 1.866, "LDA": 1.829, "PBE0": 1.871, "ωB97M-V": 1.878, "Hartree–Fock": 1.987, "MP2": 1.896, "CCSD(T)": 1.917}, {"member": "Lu", "r²SCAN": 1.781, "LDA": 1.75, "PBE0": 1.797, "ωB97M-V": 1.809, "Hartree–Fock": 1.901, "MP2": 1.781, "CCSD(T)": 1.82}, {"member": "Hf", "r²SCAN": 1.744, "LDA": 1.707, "PBE0": 1.748, "ωB97M-V": 1.758, "Hartree–Fock": 1.851, "MP2": 1.741, "CCSD(T)": 1.774}, {"member": "Ta", "r²SCAN": 1.693, "LDA": 1.66, "PBE0": 1.698, "ωB97M-V": 1.708, "Hartree–Fock": 1.807, "MP2": 1.688, "CCSD(T)": 1.72}, {"member": "W", "r²SCAN": 1.671, "LDA": 1.632, "PBE0": 1.674, "ωB97M-V": 1.674, "Hartree–Fock": 1.788, "MP2": 1.654, "CCSD(T)": 1.684}, {"member": "Re", "r²SCAN": 1.633, "LDA": 1.599, "PBE0": 1.639, "ωB97M-V": 1.648, "Hartree–Fock": 1.762, "MP2": 1.622, "CCSD(T)": 1.657}, {"member": "Os", "r²SCAN": 1.596, "LDA": 1.568, "PBE0": 1.601, "ωB97M-V": 1.608, "Hartree–Fock": 1.694, "MP2": 1.589, "CCSD(T)": 1.616}, {"member": "Ir", "r²SCAN": 1.595, "LDA": 1.567, "PBE0": 1.599, "ωB97M-V": 1.604, "Hartree–Fock": 1.678}, {"member": "Pt", "r²SCAN": 1.637, "LDA": 1.612, "PBE0": 1.643, "ωB97M-V": 1.647, "Hartree–Fock": 1.71}, {"member": "Au", "r²SCAN": 1.738, "LDA": 1.712, "PBE0": 1.751, "ωB97M-V": 1.758, "Hartree–Fock": 1.827, "MP2": 1.746, "CCSD(T)": 1.766}, {"member": "Hg", "r²SCAN": 1.897, "LDA": 1.864, "PBE0": 1.905, "ωB97M-V": 1.913, "Hartree–Fock": 1.973, "MP2": 1.905, "CCSD(T)": 1.926}, {"member": "Tl", "r²SCAN": 1.922, "LDA": 1.885, "PBE0": 1.922, "ωB97M-V": 1.924, "Hartree–Fock": 2.005, "MP2": 1.92, "CCSD(T)": 1.94}, {"member": "Pb", "r²SCAN": 1.926, "LDA": 1.886, "PBE0": 1.924, "ωB97M-V": 1.928, "Hartree–Fock": 2.001, "MP2": 1.925, "CCSD(T)": 1.94}, {"member": "Bi", "r²SCAN": 1.953, "LDA": 1.911, "PBE0": 1.949, "ωB97M-V": 1.955, "Hartree–Fock": 2.031, "MP2": 1.956, "CCSD(T)": 1.97}], "agreement": {"margin": 0.005, "all methods but Hartree–Fock": {"on_each_member's_sign": {"agree": 67, "disagree": 0}, "on_each_pair's_order": {"agree": 2120, "disagree": 34, "too_close_to_tell": 57}}, "all methods": {"on_each_member's_sign": {"agree": 67, "disagree": 0}, "on_each_pair's_order": {"agree": 2001, "disagree": 136, "too_close_to_tell": 74}}, "LDA against r²SCAN": {"on_each_member's_sign": {"agree": 67, "disagree": 0}, "on_each_pair's_order": {"agree": 2163, "disagree": 2, "too_close_to_tell": 46}, "mean_difference": -0.0339, "mean_absolute_difference_as_percent_of_the_mean_size": 2.0, "mean_absolute_difference_in_changes_between_members_as_percent_of_their_mean_size": 3.8}, "PBE0 against r²SCAN": {"on_each_member's_sign": {"agree": 67, "disagree": 0}, "on_each_pair's_order": {"agree": 2160, "disagree": 1, "too_close_to_tell": 50}, "mean_difference": 0.00391, "mean_absolute_difference_as_percent_of_the_mean_size": 0.3, "mean_absolute_difference_in_changes_between_members_as_percent_of_their_mean_size": 3.0}, "ωB97M-V against r²SCAN": {"on_each_member's_sign": {"agree": 67, "disagree": 0}, "on_each_pair's_order": {"agree": 2151, "disagree": 7, "too_close_to_tell": 53}, "mean_difference": 0.00921, "mean_absolute_difference_as_percent_of_the_mean_size": 0.6, "mean_absolute_difference_in_changes_between_members_as_percent_of_their_mean_size": 4.5}, "MP2 against r²SCAN": {"on_each_member's_sign": {"agree": 65, "disagree": 0}, "on_each_pair's_order": {"agree": 2018, "disagree": 16, "too_close_to_tell": 46}, "mean_difference": 0.00448, "mean_absolute_difference_as_percent_of_the_mean_size": 0.8, "mean_absolute_difference_in_changes_between_members_as_percent_of_their_mean_size": 8.0}, "CCSD(T) against r²SCAN": {"on_each_member's_sign": {"agree": 65, "disagree": 0}, "on_each_pair's_order": {"agree": 2021, "disagree": 12, "too_close_to_tell": 47}, "mean_difference": 0.024, "mean_absolute_difference_as_percent_of_the_mean_size": 1.4, "mean_absolute_difference_in_changes_between_members_as_percent_of_their_mean_size": 5.5}, "Hartree–Fock against r²SCAN": {"on_each_member's_sign": {"agree": 67, "disagree": 0}, "on_each_pair's_order": {"agree": 2028, "disagree": 109, "too_close_to_tell": 74}, "mean_difference": 0.0979, "mean_absolute_difference_as_percent_of_the_mean_size": 5.9, "mean_absolute_difference_in_changes_between_members_as_percent_of_their_mean_size": 20.2}}}, {"quantity": "the closest approach at 100 eV, in Å", "methods_and_checks": [{"for": ["H", "He", "Be", "B", "C", "N", "O", "F", "Ne", "Na", "Mg", "Al", "Si", "P", "S", "Cl", "Ar", "K", "Ca", "Sc", "Ti", "V", "Cr", "Mn", "Fe", "Co", "Ni", "Cu", "Zn", "Ge", "As", "Se", "Br", "Kr", "Rb", "Sr", "Y", "Zr", "Nb", "Mo", "Ru", "Rh", "Pd", "Ag", "Cd", "In", "Sn", "Sb", "Te", "Xe", "Cs", "Ba", "La", "Lu", "Hf", "Ta", "W", "Re", "Os", "Ir", "Pt", "Au", "Hg", "Tl", "Pb", "Bi"], "about": "All-electron calculations in PySCF, spin-unrestricted, with scalar relativity (spin-free X2C), Gaussian nuclei, density fitting and no spin–orbit coupling. The basis is Dyall's uncontracted all-electron triple-zeta one, to which we added even-tempered diffuse functions, and d and f functions in its gaps. It has no counterpoise correction. Of the functionals, r²SCAN is the main one, and only ωB97M-V has a term for dispersion. At each distance r²SCAN searched the spins and the numbers of filled σ, π, δ and φ orbitals, in the like double-zeta basis, with real orbitals and the symmetry C2v. It moved one electron at a time, tried the neighbouring distances' configurations and orbitals, and tried opposite spins on the two atoms. The other methods ranked up to twelve of its configurations within 2 eV of its lowest, in that basis. Its own lowest few and each of theirs were then run in the triple-zeta basis, where each method gives its lowest. They all start from r²SCAN's orbitals, so they can miss a state that it puts higher or lacks, as where Hartree–Fock would part the two spins further, or slide into another of the same symmetry. No solution's stability was tested, so one may be a saddle point, and too high. For each free atom, up to eight within 2 eV were run in every method. A d-block atom was also run from every high-spin filling of its s and d orbitals, and of their hybrids. Under about 100 eV, Hartree–Fock then made a like search of its own for the pair, and gives the lower of its two results. MP2 and CCSD(T) weren't run on that search's states. The turning point of a head-on collision with that energy in the centre-of-mass frame, by interpolating each method's energies. MP2 and CCSD(T) freeze the inner shells of heavy pairs. Hartree–Fock has no correlation, so it's also tallied apart. Pairs of noble gases missed our check against 26 curves of 14 pairs, which were fitted to the scattering of fast beams between 1954 and 1974, and mostly come from one review (Leonas, Sov. Phys. Usp. 15, 266 (1973)). At the middles of those curves, from 0.4 to 78 eV, r²SCAN's closest approach is off by a mean 5.4% (the mark was 5%, the signed mean is +3.7% and the worst 13%), CCSD(T)'s by 5.4% and the ZBL formula's by 9.7%. In its changes between pairs, of a mean 0.61 Å, r²SCAN is off by 21% (the mark was a third), with the right sign in 219 of the 222 over 0.1 Å. Other pairs are unchecked."}, {"for": ["Tc"], "about": "All-electron calculations in PySCF, spin-unrestricted, with scalar relativity (spin-free X2C), Gaussian nuclei, density fitting and no spin–orbit coupling. The basis is Dyall's uncontracted all-electron triple-zeta one, to which we added even-tempered diffuse functions, and d and f functions in its gaps. It has no counterpoise correction. Of the functionals, r²SCAN is the main one, and only ωB97M-V has a term for dispersion. At each distance r²SCAN searched the spins and the numbers of filled σ, π, δ and φ orbitals, in the like double-zeta basis, with real orbitals and the symmetry C2v. It moved one electron at a time, tried the neighbouring distances' configurations and orbitals, and tried opposite spins on the two atoms. The other methods ranked up to twelve of its configurations within 2 eV of its lowest, in that basis. Its own lowest few and each of theirs were then run in the triple-zeta basis, where each method gives its lowest. They all start from r²SCAN's orbitals, so they can miss a state that it puts higher or lacks, as where Hartree–Fock would part the two spins further, or slide into another of the same symmetry. No solution's stability was tested, so one may be a saddle point, and too high. For each free atom, up to eight within 2 eV were run in every method. A d-block atom was also run from every high-spin filling of its s and d orbitals, and of their hybrids. Under about 100 eV, Hartree–Fock then made a like search of its own for the pair, and gives the lower of its two results. MP2 and CCSD(T) weren't run on that search's states. Since r²SCAN doesn't keep Tc's d⁵s², every method, with MP2 and CCSD(T), was also run under about 15 eV from the free atoms' Hartree–Fock orbitals, with Tc in that state and any spins opposed, and gives its lowest result. The turning point of a head-on collision with that energy in the centre-of-mass frame, by interpolating each method's energies. MP2 and CCSD(T) freeze the inner shells of heavy pairs. Hartree–Fock has no correlation, so it's also tallied apart. Pairs of noble gases missed our check against 26 curves of 14 pairs, which were fitted to the scattering of fast beams between 1954 and 1974, and mostly come from one review (Leonas, Sov. Phys. Usp. 15, 266 (1973)). At the middles of those curves, from 0.4 to 78 eV, r²SCAN's closest approach is off by a mean 5.4% (the mark was 5%, the signed mean is +3.7% and the worst 13%), CCSD(T)'s by 5.4% and the ZBL formula's by 9.7%. In its changes between pairs, of a mean 0.61 Å, r²SCAN is off by 21% (the mark was a third), with the right sign in 219 of the 222 over 0.1 Å. Other pairs are unchecked."}], "members": [{"member": "H", "r²SCAN": 0.574, "LDA": 0.571, "PBE0": 0.574, "ωB97M-V": 0.573, "Hartree–Fock": 0.583, "MP2": 0.576, "CCSD(T)": 0.576}, {"member": "He", "r²SCAN": 0.706, "LDA": 0.702, "PBE0": 0.707, "ωB97M-V": 0.707, "Hartree–Fock": 0.715, "MP2": 0.71, "CCSD(T)": 0.71}, {"member": "Be", "r²SCAN": 0.836, "LDA": 0.829, "PBE0": 0.837, "ωB97M-V": 0.838, "Hartree–Fock": 0.853, "MP2": 0.841, "CCSD(T)": 0.843}, {"member": "B", "r²SCAN": 0.864, "LDA": 0.856, "PBE0": 0.865, "ωB97M-V": 0.865, "Hartree–Fock": 0.882, "MP2": 0.868, "CCSD(T)": 0.87}, {"member": "C", "r²SCAN": 0.882, "LDA": 0.875, "PBE0": 0.883, "ωB97M-V": 0.884, "Hartree–Fock": 0.898, "MP2": 0.886, "CCSD(T)": 0.888}, {"member": "N", "r²SCAN": 0.901, "LDA": 0.894, "PBE0": 0.901, "ωB97M-V": 0.901, "Hartree–Fock": 0.915, "MP2": 0.903, "CCSD(T)": 0.905}, {"member": "O", "r²SCAN": 0.909, "LDA": 0.902, "PBE0": 0.909, "ωB97M-V": 0.91, "Hartree–Fock": 0.921, "MP2": 0.911, "CCSD(T)": 0.913}, {"member": "F", "r²SCAN": 0.927, "LDA": 0.921, "PBE0": 0.927, "ωB97M-V": 0.927, "Hartree–Fock": 0.937, "MP2": 0.929, "CCSD(T)": 0.93}, {"member": "Ne", "r²SCAN": 0.97, "LDA": 0.964, "PBE0": 0.97, "ωB97M-V": 0.971, "Hartree–Fock": 0.979, "MP2": 0.974, "CCSD(T)": 0.974}, {"member": "Na", "r²SCAN": 1.009, "LDA": 1.002, "PBE0": 1.01, "ωB97M-V": 1.011, "Hartree–Fock": 1.023, "MP2": 1.016, "CCSD(T)": 1.015}, {"member": "Mg", "r²SCAN": 1.053, "LDA": 1.047, "PBE0": 1.055, "ωB97M-V": 1.057, "Hartree–Fock": 1.069, "MP2": 1.061, "CCSD(T)": 1.062}, {"member": "Al", "r²SCAN": 1.086, "LDA": 1.08, "PBE0": 1.088, "ωB97M-V": 1.09, "Hartree–Fock": 1.103, "MP2": 1.094, "CCSD(T)": 1.095}, {"member": "Si", "r²SCAN": 1.105, "LDA": 1.097, "PBE0": 1.106, "ωB97M-V": 1.106, "Hartree–Fock": 1.123, "MP2": 1.113, "CCSD(T)": 1.114}, {"member": "P", "r²SCAN": 1.113, "LDA": 1.104, "PBE0": 1.113, "ωB97M-V": 1.114, "Hartree–Fock": 1.133, "MP2": 1.121, "CCSD(T)": 1.122}, {"member": "S", "r²SCAN": 1.119, "LDA": 1.111, "PBE0": 1.12, "ωB97M-V": 1.121, "Hartree–Fock": 1.139, "MP2": 1.126, "CCSD(T)": 1.128}, {"member": "Cl", "r²SCAN": 1.132, "LDA": 1.124, "PBE0": 1.133, "ωB97M-V": 1.135, "Hartree–Fock": 1.152, "MP2": 1.139, "CCSD(T)": 1.142}, {"member": "Ar", "r²SCAN": 1.154, "LDA": 1.145, "PBE0": 1.155, "ωB97M-V": 1.158, "Hartree–Fock": 1.176, "MP2": 1.162, "CCSD(T)": 1.164}, {"member": "K", "r²SCAN": 1.153, "LDA": 1.144, "PBE0": 1.155, "ωB97M-V": 1.157, "Hartree–Fock": 1.179, "MP2": 1.162, "CCSD(T)": 1.164}, {"member": "Ca", "r²SCAN": 1.142, "LDA": 1.133, "PBE0": 1.145, "ωB97M-V": 1.148, "Hartree–Fock": 1.171, "MP2": 1.151, "CCSD(T)": 1.156}, {"member": "Sc", "r²SCAN": 1.123, "LDA": 1.113, "PBE0": 1.125, "ωB97M-V": 1.128, "Hartree–Fock": 1.152, "MP2": 1.129, "CCSD(T)": 1.135}, {"member": "Ti", "r²SCAN": 1.104, "LDA": 1.094, "PBE0": 1.106, "ωB97M-V": 1.108, "Hartree–Fock": 1.134, "MP2": 1.108, "CCSD(T)": 1.114}, {"member": "V", "r²SCAN": 1.087, "LDA": 1.077, "PBE0": 1.089, "ωB97M-V": 1.09, "Hartree–Fock": 1.117, "MP2": 1.087, "CCSD(T)": 1.095}, {"member": "Cr", "r²SCAN": 1.074, "LDA": 1.065, "PBE0": 1.076, "ωB97M-V": 1.077, "Hartree–Fock": 1.104, "MP2": 1.074, "CCSD(T)": 1.082}, {"member": "Mn", "r²SCAN": 1.06, "LDA": 1.051, "PBE0": 1.063, "ωB97M-V": 1.065, "Hartree–Fock": 1.093, "MP2": 1.059, "CCSD(T)": 1.069}, {"member": "Fe", "r²SCAN": 1.051, "LDA": 1.043, "PBE0": 1.054, "ωB97M-V": 1.055, "Hartree–Fock": 1.078, "MP2": 1.053, "CCSD(T)": 1.06}, {"member": "Co", "r²SCAN": 1.052, "LDA": 1.044, "PBE0": 1.054, "ωB97M-V": 1.055, "Hartree–Fock": 1.074, "MP2": 1.053, "CCSD(T)": 1.058}, {"member": "Ni", "r²SCAN": 1.063, "LDA": 1.057, "PBE0": 1.065, "ωB97M-V": 1.066, "Hartree–Fock": 1.082, "MP2": 1.066, "CCSD(T)": 1.069}, {"member": "Cu", "r²SCAN": 1.086, "LDA": 1.081, "PBE0": 1.088, "ωB97M-V": 1.089, "Hartree–Fock": 1.099, "MP2": 1.089, "CCSD(T)": 1.091}, {"member": "Zn", "r²SCAN": 1.121, "LDA": 1.116, "PBE0": 1.124, "ωB97M-V": 1.125, "Hartree–Fock": 1.135, "MP2": 1.125, "CCSD(T)": 1.127}, {"member": "Ge", "r²SCAN": 1.172, "LDA": 1.164, "PBE0": 1.173, "ωB97M-V": 1.174, "Hartree–Fock": 1.188, "MP2": 1.176, "CCSD(T)": 1.178}, {"member": "As", "r²SCAN": 1.191, "LDA": 1.183, "PBE0": 1.192, "ωB97M-V": 1.193, "Hartree–Fock": 1.21, "MP2": 1.196, "CCSD(T)": 1.199}, {"member": "Se", "r²SCAN": 1.207, "LDA": 1.199, "PBE0": 1.208, "ωB97M-V": 1.21, "Hartree–Fock": 1.226, "MP2": 1.213, "CCSD(T)": 1.216}, {"member": "Br", "r²SCAN": 1.229, "LDA": 1.22, "PBE0": 1.23, "ωB97M-V": 1.232, "Hartree–Fock": 1.25, "MP2": 1.239, "CCSD(T)": 1.241}, {"member": "Kr", "r²SCAN": 1.261, "LDA": 1.25, "PBE0": 1.261, "ωB97M-V": 1.263, "Hartree–Fock": 1.283, "MP2": 1.269, "CCSD(T)": 1.272}, {"member": "Rb", "r²SCAN": 1.267, "LDA": 1.257, "PBE0": 1.269, "ωB97M-V": 1.271, "Hartree–Fock": 1.293, "MP2": 1.275, "CCSD(T)": 1.279}, {"member": "Sr", "r²SCAN": 1.263, "LDA": 1.254, "PBE0": 1.265, "ωB97M-V": 1.269, "Hartree–Fock": 1.29, "MP2": 1.274, "CCSD(T)": 1.277}, {"member": "Y", "r²SCAN": 1.249, "LDA": 1.24, "PBE0": 1.25, "ωB97M-V": 1.253, "Hartree–Fock": 1.276, "MP2": 1.257, "CCSD(T)": 1.262}, {"member": "Zr", "r²SCAN": 1.235, "LDA": 1.224, "PBE0": 1.235, "ωB97M-V": 1.238, "Hartree–Fock": 1.261, "MP2": 1.239, "CCSD(T)": 1.245}, {"member": "Nb", "r²SCAN": 1.22, "LDA": 1.211, "PBE0": 1.221, "ωB97M-V": 1.222, "Hartree–Fock": 1.247, "MP2": 1.222, "CCSD(T)": 1.228}, {"member": "Mo", "r²SCAN": 1.207, "LDA": 1.197, "PBE0": 1.208, "ωB97M-V": 1.208, "Hartree–Fock": 1.233, "MP2": 1.208, "CCSD(T)": 1.214}, {"member": "Tc", "r²SCAN": 1.189, "LDA": 1.18, "PBE0": 1.19, "ωB97M-V": 1.191, "Hartree–Fock": 1.214, "MP2": 1.19, "CCSD(T)": 1.196}, {"member": "Ru", "r²SCAN": 1.181, "LDA": 1.173, "PBE0": 1.183, "ωB97M-V": 1.183, "Hartree–Fock": 1.201, "MP2": 1.183, "CCSD(T)": 1.188}, {"member": "Rh", "r²SCAN": 1.182, "LDA": 1.174, "PBE0": 1.183, "ωB97M-V": 1.183, "Hartree–Fock": 1.199, "MP2": 1.183, "CCSD(T)": 1.187}, {"member": "Pd", "r²SCAN": 1.194, "LDA": 1.188, "PBE0": 1.195, "ωB97M-V": 1.197, "Hartree–Fock": 1.209, "MP2": 1.197, "CCSD(T)": 1.2}, {"member": "Ag", "r²SCAN": 1.215, "LDA": 1.208, "PBE0": 1.216, "ωB97M-V": 1.218, "Hartree–Fock": 1.231, "MP2": 1.219, "CCSD(T)": 1.221}, {"member": "Cd", "r²SCAN": 1.243, "LDA": 1.236, "PBE0": 1.244, "ωB97M-V": 1.246, "Hartree–Fock": 1.259, "MP2": 1.247, "CCSD(T)": 1.25}, {"member": "In", "r²SCAN": 1.265, "LDA": 1.256, "PBE0": 1.266, "ωB97M-V": 1.267, "Hartree–Fock": 1.282, "MP2": 1.268, "CCSD(T)": 1.271}, {"member": "Sn", "r²SCAN": 1.285, "LDA": 1.276, "PBE0": 1.286, "ωB97M-V": 1.287, "Hartree–Fock": 1.303, "MP2": 1.289, "CCSD(T)": 1.292}, {"member": "Sb", "r²SCAN": 1.304, "LDA": 1.294, "PBE0": 1.304, "ωB97M-V": 1.306, "Hartree–Fock": 1.324, "MP2": 1.31, "CCSD(T)": 1.313}, {"member": "Te", "r²SCAN": 1.32, "LDA": 1.31, "PBE0": 1.32, "ωB97M-V": 1.322, "Hartree–Fock": 1.34, "MP2": 1.326, "CCSD(T)": 1.33}, {"member": "Xe", "r²SCAN": 1.366, "LDA": 1.354, "PBE0": 1.367, "ωB97M-V": 1.37, "Hartree–Fock": 1.393, "MP2": 1.377, "CCSD(T)": 1.38}, {"member": "Cs", "r²SCAN": 1.366, "LDA": 1.355, "PBE0": 1.369, "ωB97M-V": 1.371, "Hartree–Fock": 1.397, "MP2": 1.383, "CCSD(T)": 1.386}, {"member": "Ba", "r²SCAN": 1.352, "LDA": 1.341, "PBE0": 1.356, "ωB97M-V": 1.359, "Hartree–Fock": 1.389, "MP2": 1.37, "CCSD(T)": 1.375}, {"member": "La", "r²SCAN": 1.326, "LDA": 1.313, "PBE0": 1.33, "ωB97M-V": 1.332, "Hartree–Fock": 1.369, "MP2": 1.345, "CCSD(T)": 1.35}, {"member": "Lu", "r²SCAN": 1.247, "LDA": 1.239, "PBE0": 1.25, "ωB97M-V": 1.252, "Hartree–Fock": 1.274, "MP2": 1.246, "CCSD(T)": 1.257}, {"member": "Hf", "r²SCAN": 1.249, "LDA": 1.241, "PBE0": 1.252, "ωB97M-V": 1.254, "Hartree–Fock": 1.276, "MP2": 1.251, "CCSD(T)": 1.259}, {"member": "Ta", "r²SCAN": 1.246, "LDA": 1.237, "PBE0": 1.248, "ωB97M-V": 1.25, "Hartree–Fock": 1.272, "MP2": 1.247, "CCSD(T)": 1.255}, {"member": "W", "r²SCAN": 1.242, "LDA": 1.232, "PBE0": 1.243, "ωB97M-V": 1.244, "Hartree–Fock": 1.268, "MP2": 1.242, "CCSD(T)": 1.249}, {"member": "Re", "r²SCAN": 1.233, "LDA": 1.225, "PBE0": 1.235, "ωB97M-V": 1.236, "Hartree–Fock": 1.258, "MP2": 1.234, "CCSD(T)": 1.241}, {"member": "Os", "r²SCAN": 1.229, "LDA": 1.221, "PBE0": 1.23, "ωB97M-V": 1.232, "Hartree–Fock": 1.249, "MP2": 1.23, "CCSD(T)": 1.236}, {"member": "Ir", "r²SCAN": 1.232, "LDA": 1.223, "PBE0": 1.232, "ωB97M-V": 1.233, "Hartree–Fock": 1.249}, {"member": "Pt", "r²SCAN": 1.243, "LDA": 1.236, "PBE0": 1.244, "ωB97M-V": 1.245, "Hartree–Fock": 1.259}, {"member": "Au", "r²SCAN": 1.263, "LDA": 1.257, "PBE0": 1.265, "ωB97M-V": 1.266, "Hartree–Fock": 1.279, "MP2": 1.267, "CCSD(T)": 1.27}, {"member": "Hg", "r²SCAN": 1.292, "LDA": 1.285, "PBE0": 1.293, "ωB97M-V": 1.294, "Hartree–Fock": 1.307, "MP2": 1.296, "CCSD(T)": 1.299}, {"member": "Tl", "r²SCAN": 1.312, "LDA": 1.303, "PBE0": 1.312, "ωB97M-V": 1.313, "Hartree–Fock": 1.328, "MP2": 1.315, "CCSD(T)": 1.318}, {"member": "Pb", "r²SCAN": 1.332, "LDA": 1.323, "PBE0": 1.332, "ωB97M-V": 1.334, "Hartree–Fock": 1.35, "MP2": 1.337, "CCSD(T)": 1.34}, {"member": "Bi", "r²SCAN": 1.353, "LDA": 1.342, "PBE0": 1.352, "ωB97M-V": 1.354, "Hartree–Fock": 1.373, "MP2": 1.358, "CCSD(T)": 1.361}], "agreement": {"margin": 0.005, "all methods but Hartree–Fock": {"on_each_member's_sign": {"agree": 67, "disagree": 0}, "on_each_pair's_order": {"agree": 2141, "disagree": 1, "too_close_to_tell": 69}}, "all methods": {"on_each_member's_sign": {"agree": 67, "disagree": 0}, "on_each_pair's_order": {"agree": 2121, "disagree": 4, "too_close_to_tell": 86}}, "LDA against r²SCAN": {"on_each_member's_sign": {"agree": 67, "disagree": 0}, "on_each_pair's_order": {"agree": 2151, "disagree": 0, "too_close_to_tell": 60}, "mean_difference": -0.00828, "mean_absolute_difference_as_percent_of_the_mean_size": 0.7, "mean_absolute_difference_in_changes_between_members_as_percent_of_their_mean_size": 1.2}, "PBE0 against r²SCAN": {"on_each_member's_sign": {"agree": 67, "disagree": 0}, "on_each_pair's_order": {"agree": 2156, "disagree": 0, "too_close_to_tell": 55}, "mean_difference": 0.00131, "mean_absolute_difference_as_percent_of_the_mean_size": 0.1, "mean_absolute_difference_in_changes_between_members_as_percent_of_their_mean_size": 0.7}, "ωB97M-V against r²SCAN": {"on_each_member's_sign": {"agree": 67, "disagree": 0}, "on_each_pair's_order": {"agree": 2158, "disagree": 0, "too_close_to_tell": 53}, "mean_difference": 0.00276, "mean_absolute_difference_as_percent_of_the_mean_size": 0.2, "mean_absolute_difference_in_changes_between_members_as_percent_of_their_mean_size": 1.1}, "MP2 against r²SCAN": {"on_each_member's_sign": {"agree": 65, "disagree": 0}, "on_each_pair's_order": {"agree": 2026, "disagree": 1, "too_close_to_tell": 53}, "mean_difference": 0.00494, "mean_absolute_difference_as_percent_of_the_mean_size": 0.4, "mean_absolute_difference_in_changes_between_members_as_percent_of_their_mean_size": 2.6}, "CCSD(T) against r²SCAN": {"on_each_member's_sign": {"agree": 65, "disagree": 0}, "on_each_pair's_order": {"agree": 2028, "disagree": 1, "too_close_to_tell": 51}, "mean_difference": 0.00866, "mean_absolute_difference_as_percent_of_the_mean_size": 0.8, "mean_absolute_difference_in_changes_between_members_as_percent_of_their_mean_size": 2.4}, "Hartree–Fock against r²SCAN": {"on_each_member's_sign": {"agree": 67, "disagree": 0}, "on_each_pair's_order": {"agree": 2133, "disagree": 1, "too_close_to_tell": 77}, "mean_difference": 0.021, "mean_absolute_difference_as_percent_of_the_mean_size": 1.8, "mean_absolute_difference_in_changes_between_members_as_percent_of_their_mean_size": 4.6}}}, {"quantity": "the closest approach at 100 eV less the ZBL formula's, in % of that", "methods_and_checks": [{"for": ["H", "He", "Be", "B", "C", "N", "O", "F", "Ne", "Na", "Mg", "Al", "Si", "P", "S", "Cl", "Ar", "K", "Ca", "Sc", "Ti", "V", "Cr", "Mn", "Fe", "Co", "Ni", "Cu", "Zn", "Ge", "As", "Se", "Br", "Kr", "Rb", "Sr", "Y", "Zr", "Nb", "Mo", "Ru", "Rh", "Pd", "Ag", "Cd", "In", "Sn", "Sb", "Te", "Xe", "Cs", "Ba", "La", "Lu", "Hf", "Ta", "W", "Re", "Os", "Ir", "Pt", "Au", "Hg", "Tl", "Pb", "Bi"], "about": "All-electron calculations in PySCF, spin-unrestricted, with scalar relativity (spin-free X2C), Gaussian nuclei, density fitting and no spin–orbit coupling. The basis is Dyall's uncontracted all-electron triple-zeta one, to which we added even-tempered diffuse functions, and d and f functions in its gaps. It has no counterpoise correction. Of the functionals, r²SCAN is the main one, and only ωB97M-V has a term for dispersion. At each distance r²SCAN searched the spins and the numbers of filled σ, π, δ and φ orbitals, in the like double-zeta basis, with real orbitals and the symmetry C2v. It moved one electron at a time, tried the neighbouring distances' configurations and orbitals, and tried opposite spins on the two atoms. The other methods ranked up to twelve of its configurations within 2 eV of its lowest, in that basis. Its own lowest few and each of theirs were then run in the triple-zeta basis, where each method gives its lowest. They all start from r²SCAN's orbitals, so they can miss a state that it puts higher or lacks, as where Hartree–Fock would part the two spins further, or slide into another of the same symmetry. No solution's stability was tested, so one may be a saddle point, and too high. For each free atom, up to eight within 2 eV were run in every method. A d-block atom was also run from every high-spin filling of its s and d orbitals, and of their hybrids. Under about 100 eV, Hartree–Fock then made a like search of its own for the pair, and gives the lower of its two results. MP2 and CCSD(T) weren't run on that search's states. The turning point of a head-on collision with that energy in the centre-of-mass frame, by interpolating each method's energies. MP2 and CCSD(T) freeze the inner shells of heavy pairs. Hartree–Fock has no correlation, so it's also tallied apart. Pairs of noble gases missed our check against 26 curves of 14 pairs, which were fitted to the scattering of fast beams between 1954 and 1974, and mostly come from one review (Leonas, Sov. Phys. Usp. 15, 266 (1973)). At the middles of those curves, from 0.4 to 78 eV, r²SCAN's closest approach is off by a mean 5.4% (the mark was 5%, the signed mean is +3.7% and the worst 13%), CCSD(T)'s by 5.4% and the ZBL formula's by 9.7%. In its changes between pairs, of a mean 0.61 Å, r²SCAN is off by 21% (the mark was a third), with the right sign in 219 of the 222 over 0.1 Å. Other pairs are unchecked."}, {"for": ["Tc"], "about": "All-electron calculations in PySCF, spin-unrestricted, with scalar relativity (spin-free X2C), Gaussian nuclei, density fitting and no spin–orbit coupling. The basis is Dyall's uncontracted all-electron triple-zeta one, to which we added even-tempered diffuse functions, and d and f functions in its gaps. It has no counterpoise correction. Of the functionals, r²SCAN is the main one, and only ωB97M-V has a term for dispersion. At each distance r²SCAN searched the spins and the numbers of filled σ, π, δ and φ orbitals, in the like double-zeta basis, with real orbitals and the symmetry C2v. It moved one electron at a time, tried the neighbouring distances' configurations and orbitals, and tried opposite spins on the two atoms. The other methods ranked up to twelve of its configurations within 2 eV of its lowest, in that basis. Its own lowest few and each of theirs were then run in the triple-zeta basis, where each method gives its lowest. They all start from r²SCAN's orbitals, so they can miss a state that it puts higher or lacks, as where Hartree–Fock would part the two spins further, or slide into another of the same symmetry. No solution's stability was tested, so one may be a saddle point, and too high. For each free atom, up to eight within 2 eV were run in every method. A d-block atom was also run from every high-spin filling of its s and d orbitals, and of their hybrids. Under about 100 eV, Hartree–Fock then made a like search of its own for the pair, and gives the lower of its two results. MP2 and CCSD(T) weren't run on that search's states. Since r²SCAN doesn't keep Tc's d⁵s², every method, with MP2 and CCSD(T), was also run under about 15 eV from the free atoms' Hartree–Fock orbitals, with Tc in that state and any spins opposed, and gives its lowest result. The turning point of a head-on collision with that energy in the centre-of-mass frame, by interpolating each method's energies. MP2 and CCSD(T) freeze the inner shells of heavy pairs. Hartree–Fock has no correlation, so it's also tallied apart. Pairs of noble gases missed our check against 26 curves of 14 pairs, which were fitted to the scattering of fast beams between 1954 and 1974, and mostly come from one review (Leonas, Sov. Phys. Usp. 15, 266 (1973)). At the middles of those curves, from 0.4 to 78 eV, r²SCAN's closest approach is off by a mean 5.4% (the mark was 5%, the signed mean is +3.7% and the worst 13%), CCSD(T)'s by 5.4% and the ZBL formula's by 9.7%. In its changes between pairs, of a mean 0.61 Å, r²SCAN is off by 21% (the mark was a third), with the right sign in 219 of the 222 over 0.1 Å. Other pairs are unchecked."}], "members": [{"member": "H", "r²SCAN": 0.3, "LDA": -0.2, "PBE0": 0.3, "ωB97M-V": 0.1, "Hartree–Fock": 1.8, "MP2": 0.7, "CCSD(T)": 0.7}, {"member": "He", "r²SCAN": 1.3, "LDA": 0.8, "PBE0": 1.4, "ωB97M-V": 1.4, "Hartree–Fock": 2.6, "MP2": 1.9, "CCSD(T)": 1.9}, {"member": "Be", "r²SCAN": 1.2, "LDA": 0.3, "PBE0": 1.3, "ωB97M-V": 1.4, "Hartree–Fock": 3.2, "MP2": 1.8, "CCSD(T)": 2.0}, {"member": "B", "r²SCAN": -0.6, "LDA": -1.5, "PBE0": -0.4, "ωB97M-V": -0.4, "Hartree–Fock": 1.5, "MP2": 0.0, "CCSD(T)": 0.2}, {"member": "C", "r²SCAN": -2.2, "LDA": -3.1, "PBE0": -2.2, "ωB97M-V": -2.1, "Hartree–Fock": -0.5, "MP2": -1.8, "CCSD(T)": -1.6}, {"member": "N", "r²SCAN": -3.3, "LDA": -4.0, "PBE0": -3.3, "ωB97M-V": -3.2, "Hartree–Fock": -1.8, "MP2": -3.0, "CCSD(T)": -2.8}, {"member": "O", "r²SCAN": -4.9, "LDA": -5.6, "PBE0": -4.9, "ωB97M-V": -4.8, "Hartree–Fock": -3.7, "MP2": -4.7, "CCSD(T)": -4.5}, {"member": "F", "r²SCAN": -5.2, "LDA": -5.8, "PBE0": -5.2, "ωB97M-V": -5.1, "Hartree–Fock": -4.2, "MP2": -5.0, "CCSD(T)": -4.9}, {"member": "Ne", "r²SCAN": -2.7, "LDA": -3.3, "PBE0": -2.6, "ωB97M-V": -2.6, "Hartree–Fock": -1.7, "MP2": -2.3, "CCSD(T)": -2.2}, {"member": "Na", "r²SCAN": -0.5, "LDA": -1.2, "PBE0": -0.3, "ωB97M-V": -0.3, "Hartree–Fock": 0.9, "MP2": 0.2, "CCSD(T)": 0.1}, {"member": "Mg", "r²SCAN": 2.3, "LDA": 1.7, "PBE0": 2.5, "ωB97M-V": 2.7, "Hartree–Fock": 3.8, "MP2": 3.1, "CCSD(T)": 3.2}, {"member": "Al", "r²SCAN": 4.1, "LDA": 3.5, "PBE0": 4.3, "ωB97M-V": 4.4, "Hartree–Fock": 5.7, "MP2": 4.8, "CCSD(T)": 4.9}, {"member": "Si", "r²SCAN": 4.6, "LDA": 3.8, "PBE0": 4.6, "ωB97M-V": 4.7, "Hartree–Fock": 6.3, "MP2": 5.3, "CCSD(T)": 5.4}, {"member": "P", "r²SCAN": 4.1, "LDA": 3.3, "PBE0": 4.1, "ωB97M-V": 4.2, "Hartree–Fock": 6.0, "MP2": 4.9, "CCSD(T)": 5.0}, {"member": "S", "r²SCAN": 3.6, "LDA": 2.8, "PBE0": 3.7, "ωB97M-V": 3.8, "Hartree–Fock": 5.5, "MP2": 4.2, "CCSD(T)": 4.4}, {"member": "Cl", "r²SCAN": 3.8, "LDA": 3.0, "PBE0": 3.9, "ωB97M-V": 4.1, "Hartree–Fock": 5.6, "MP2": 4.5, "CCSD(T)": 4.7}, {"member": "Ar", "r²SCAN": 4.9, "LDA": 4.0, "PBE0": 5.0, "ωB97M-V": 5.2, "Hartree–Fock": 6.9, "MP2": 5.6, "CCSD(T)": 5.8}, {"member": "K", "r²SCAN": 3.9, "LDA": 3.1, "PBE0": 4.1, "ωB97M-V": 4.3, "Hartree–Fock": 6.3, "MP2": 4.7, "CCSD(T)": 4.9}, {"member": "Ca", "r²SCAN": 2.1, "LDA": 1.3, "PBE0": 2.4, "ωB97M-V": 2.6, "Hartree–Fock": 4.7, "MP2": 3.0, "CCSD(T)": 3.3}, {"member": "Sc", "r²SCAN": -0.3, "LDA": -1.2, "PBE0": -0.1, "ωB97M-V": 0.1, "Hartree–Fock": 2.2, "MP2": 0.2, "CCSD(T)": 0.7}, {"member": "Ti", "r²SCAN": -2.7, "LDA": -3.6, "PBE0": -2.5, "ωB97M-V": -2.4, "Hartree–Fock": -0.1, "MP2": -2.4, "CCSD(T)": -1.8}, {"member": "V", "r²SCAN": -4.8, "LDA": -5.7, "PBE0": -4.6, "ωB97M-V": -4.6, "Hartree–Fock": -2.2, "MP2": -4.8, "CCSD(T)": -4.1}, {"member": "Cr", "r²SCAN": -6.5, "LDA": -7.3, "PBE0": -6.3, "ωB97M-V": -6.3, "Hartree–Fock": -3.9, "MP2": -6.6, "CCSD(T)": -5.9}, {"member": "Mn", "r²SCAN": -8.3, "LDA": -9.1, "PBE0": -8.0, "ωB97M-V": -7.9, "Hartree–Fock": -5.4, "MP2": -8.4, "CCSD(T)": -7.5}, {"member": "Fe", "r²SCAN": -9.6, "LDA": -10.3, "PBE0": -9.3, "ωB97M-V": -9.2, "Hartree–Fock": -7.3, "MP2": -9.4, "CCSD(T)": -8.8}, {"member": "Co", "r²SCAN": -10.0, "LDA": -10.7, "PBE0": -9.8, "ωB97M-V": -9.7, "Hartree–Fock": -8.1, "MP2": -9.9, "CCSD(T)": -9.4}, {"member": "Ni", "r²SCAN": -9.5, "LDA": -10.0, "PBE0": -9.3, "ωB97M-V": -9.2, "Hartree–Fock": -7.9, "MP2": -9.3, "CCSD(T)": -9.0}, {"member": "Cu", "r²SCAN": -8.0, "LDA": -8.4, "PBE0": -7.8, "ωB97M-V": -7.7, "Hartree–Fock": -6.9, "MP2": -7.7, "CCSD(T)": -7.5}, {"member": "Zn", "r²SCAN": -5.4, "LDA": -5.8, "PBE0": -5.2, "ωB97M-V": -5.1, "Hartree–Fock": -4.2, "MP2": -5.1, "CCSD(T)": -4.9}, {"member": "Ge", "r²SCAN": -2.1, "LDA": -2.6, "PBE0": -1.9, "ωB97M-V": -1.8, "Hartree–Fock": -0.6, "MP2": -1.7, "CCSD(T)": -1.5}, {"member": "As", "r²SCAN": -0.8, "LDA": -1.5, "PBE0": -0.7, "ωB97M-V": -0.6, "Hartree–Fock": 0.7, "MP2": -0.4, "CCSD(T)": -0.2}, {"member": "Se", "r²SCAN": 0.1, "LDA": -0.6, "PBE0": 0.2, "ωB97M-V": 0.4, "Hartree–Fock": 1.7, "MP2": 0.6, "CCSD(T)": 0.8}, {"member": "Br", "r²SCAN": 1.6, "LDA": 0.8, "PBE0": 1.7, "ωB97M-V": 1.8, "Hartree–Fock": 3.2, "MP2": 2.3, "CCSD(T)": 2.5}, {"member": "Kr", "r²SCAN": 3.8, "LDA": 2.9, "PBE0": 3.8, "ωB97M-V": 4.0, "Hartree–Fock": 5.6, "MP2": 4.5, "CCSD(T)": 4.7}, {"member": "Rb", "r²SCAN": 4.0, "LDA": 3.1, "PBE0": 4.1, "ωB97M-V": 4.2, "Hartree–Fock": 6.0, "MP2": 4.6, "CCSD(T)": 5.0}, {"member": "Sr", "r²SCAN": 3.3, "LDA": 2.5, "PBE0": 3.4, "ωB97M-V": 3.7, "Hartree–Fock": 5.5, "MP2": 4.1, "CCSD(T)": 4.4}, {"member": "Y", "r²SCAN": 1.8, "LDA": 1.0, "PBE0": 1.9, "ωB97M-V": 2.1, "Hartree–Fock": 3.9, "MP2": 2.4, "CCSD(T)": 2.8}, {"member": "Zr", "r²SCAN": 0.3, "LDA": -0.6, "PBE0": 0.3, "ωB97M-V": 0.5, "Hartree–Fock": 2.4, "MP2": 0.6, "CCSD(T)": 1.1}, {"member": "Nb", "r²SCAN": -1.2, "LDA": -2.0, "PBE0": -1.1, "ωB97M-V": -1.1, "Hartree–Fock": 0.9, "MP2": -1.0, "CCSD(T)": -0.6}, {"member": "Mo", "r²SCAN": -2.6, "LDA": -3.4, "PBE0": -2.5, "ωB97M-V": -2.5, "Hartree–Fock": -0.5, "MP2": -2.5, "CCSD(T)": -2.0}, {"member": "Tc", "r²SCAN": -4.3, "LDA": -5.0, "PBE0": -4.2, "ωB97M-V": -4.1, "Hartree–Fock": -2.3, "MP2": -4.2, "CCSD(T)": -3.7}, {"member": "Ru", "r²SCAN": -5.2, "LDA": -5.8, "PBE0": -5.1, "ωB97M-V": -5.0, "Hartree–Fock": -3.6, "MP2": -5.0, "CCSD(T)": -4.6}, {"member": "Rh", "r²SCAN": -5.4, "LDA": -6.0, "PBE0": -5.3, "ωB97M-V": -5.3, "Hartree–Fock": -4.0, "MP2": -5.3, "CCSD(T)": -5.0}, {"member": "Pd", "r²SCAN": -4.7, "LDA": -5.2, "PBE0": -4.6, "ωB97M-V": -4.5, "Hartree–Fock": -3.5, "MP2": -4.4, "CCSD(T)": -4.2}, {"member": "Ag", "r²SCAN": -3.3, "LDA": -3.8, "PBE0": -3.2, "ωB97M-V": -3.1, "Hartree–Fock": -2.0, "MP2": -3.0, "CCSD(T)": -2.8}, {"member": "Cd", "r²SCAN": -1.3, "LDA": -1.8, "PBE0": -1.2, "ωB97M-V": -1.1, "Hartree–Fock": 0.0, "MP2": -1.0, "CCSD(T)": -0.7}, {"member": "In", "r²SCAN": 0.2, "LDA": -0.5, "PBE0": 0.3, "ωB97M-V": 0.4, "Hartree–Fock": 1.6, "MP2": 0.4, "CCSD(T)": 0.7}, {"member": "Sn", "r²SCAN": 1.6, "LDA": 0.9, "PBE0": 1.6, "ωB97M-V": 1.7, "Hartree–Fock": 3.0, "MP2": 1.9, "CCSD(T)": 2.1}, {"member": "Sb", "r²SCAN": 2.8, "LDA": 2.0, "PBE0": 2.8, "ωB97M-V": 2.9, "Hartree–Fock": 4.4, "MP2": 3.3, "CCSD(T)": 3.5}, {"member": "Te", "r²SCAN": 3.9, "LDA": 3.0, "PBE0": 3.9, "ωB97M-V": 4.0, "Hartree–Fock": 5.4, "MP2": 4.3, "CCSD(T)": 4.6}, {"member": "Xe", "r²SCAN": 7.0, "LDA": 6.1, "PBE0": 7.1, "ωB97M-V": 7.3, "Hartree–Fock": 9.1, "MP2": 7.8, "CCSD(T)": 8.1}, {"member": "Cs", "r²SCAN": 6.8, "LDA": 5.9, "PBE0": 7.0, "ωB97M-V": 7.2, "Hartree–Fock": 9.2, "MP2": 8.1, "CCSD(T)": 8.3}, {"member": "Ba", "r²SCAN": 5.4, "LDA": 4.6, "PBE0": 5.7, "ωB97M-V": 6.0, "Hartree–Fock": 8.3, "MP2": 6.9, "CCSD(T)": 7.2}, {"member": "La", "r²SCAN": 3.2, "LDA": 2.2, "PBE0": 3.5, "ωB97M-V": 3.7, "Hartree–Fock": 6.6, "MP2": 4.7, "CCSD(T)": 5.1}, {"member": "Lu", "r²SCAN": -5.3, "LDA": -5.9, "PBE0": -5.0, "ωB97M-V": -4.9, "Hartree–Fock": -3.3, "MP2": -5.3, "CCSD(T)": -4.5}, {"member": "Hf", "r²SCAN": -5.3, "LDA": -5.9, "PBE0": -5.0, "ωB97M-V": -4.9, "Hartree–Fock": -3.2, "MP2": -5.1, "CCSD(T)": -4.5}, {"member": "Ta", "r²SCAN": -5.6, "LDA": -6.3, "PBE0": -5.5, "ωB97M-V": -5.3, "Hartree–Fock": -3.7, "MP2": -5.5, "CCSD(T)": -5.0}, {"member": "W", "r²SCAN": -6.1, "LDA": -6.8, "PBE0": -6.0, "ωB97M-V": -5.9, "Hartree–Fock": -4.1, "MP2": -6.1, "CCSD(T)": -5.6}, {"member": "Re", "r²SCAN": -6.9, "LDA": -7.5, "PBE0": -6.7, "ωB97M-V": -6.6, "Hartree–Fock": -5.0, "MP2": -6.8, "CCSD(T)": -6.3}, {"member": "Os", "r²SCAN": -7.3, "LDA": -7.9, "PBE0": -7.2, "ωB97M-V": -7.1, "Hartree–Fock": -5.8, "MP2": -7.2, "CCSD(T)": -6.8}, {"member": "Ir", "r²SCAN": -7.2, "LDA": -7.9, "PBE0": -7.2, "ωB97M-V": -7.1, "Hartree–Fock": -5.9}, {"member": "Pt", "r²SCAN": -6.5, "LDA": -7.1, "PBE0": -6.4, "ωB97M-V": -6.4, "Hartree–Fock": -5.3}, {"member": "Au", "r²SCAN": -5.1, "LDA": -5.6, "PBE0": -5.0, "ωB97M-V": -4.9, "Hartree–Fock": -4.0, "MP2": -4.8, "CCSD(T)": -4.6}, {"member": "Hg", "r²SCAN": -3.1, "LDA": -3.6, "PBE0": -3.0, "ωB97M-V": -2.9, "Hartree–Fock": -1.9, "MP2": -2.8, "CCSD(T)": -2.5}, {"member": "Tl", "r²SCAN": -1.7, "LDA": -2.4, "PBE0": -1.7, "ωB97M-V": -1.6, "Hartree–Fock": -0.5, "MP2": -1.5, "CCSD(T)": -1.3}, {"member": "Pb", "r²SCAN": -0.3, "LDA": -1.0, "PBE0": -0.3, "ωB97M-V": -0.2, "Hartree–Fock": 1.0, "MP2": 0.0, "CCSD(T)": 0.2}, {"member": "Bi", "r²SCAN": 1.1, "LDA": 0.3, "PBE0": 1.1, "ωB97M-V": 1.2, "Hartree–Fock": 2.6, "MP2": 1.5, "CCSD(T)": 1.7}], "agreement": {"margin": 0.5, "all methods but Hartree–Fock": {"on_each_member's_sign": {"agree": 56, "disagree": 3, "too_close_to_tell": 8}, "on_each_pair's_order": {"agree": 2001, "disagree": 1, "too_close_to_tell": 209}}, "all methods": {"on_each_member's_sign": {"agree": 50, "disagree": 8, "too_close_to_tell": 9}, "on_each_pair's_order": {"agree": 1958, "disagree": 9, "too_close_to_tell": 244}}, "LDA against r²SCAN": {"on_each_member's_sign": {"agree": 58, "disagree": 0, "too_close_to_tell": 9}, "on_each_pair's_order": {"agree": 2032, "disagree": 0, "too_close_to_tell": 179}, "mean_difference": -0.715, "mean_absolute_difference_as_percent_of_the_mean_size": 18.5, "mean_absolute_difference_in_changes_between_members_as_percent_of_their_mean_size": 3.2}, "PBE0 against r²SCAN": {"on_each_member's_sign": {"agree": 59, "disagree": 0, "too_close_to_tell": 8}, "on_each_pair's_order": {"agree": 2038, "disagree": 0, "too_close_to_tell": 173}, "mean_difference": 0.121, "mean_absolute_difference_as_percent_of_the_mean_size": 3.1, "mean_absolute_difference_in_changes_between_members_as_percent_of_their_mean_size": 2.0}, "ωB97M-V against r²SCAN": {"on_each_member's_sign": {"agree": 59, "disagree": 0, "too_close_to_tell": 8}, "on_each_pair's_order": {"agree": 2029, "disagree": 0, "too_close_to_tell": 182}, "mean_difference": 0.228, "mean_absolute_difference_as_percent_of_the_mean_size": 6.1, "mean_absolute_difference_in_changes_between_members_as_percent_of_their_mean_size": 2.8}, "MP2 against r²SCAN": {"on_each_member's_sign": {"agree": 56, "disagree": 0, "too_close_to_tell": 9}, "on_each_pair's_order": {"agree": 1901, "disagree": 0, "too_close_to_tell": 179}, "mean_difference": 0.429, "mean_absolute_difference_as_percent_of_the_mean_size": 11.5, "mean_absolute_difference_in_changes_between_members_as_percent_of_their_mean_size": 7.1}, "CCSD(T) against r²SCAN": {"on_each_member's_sign": {"agree": 56, "disagree": 0, "too_close_to_tell": 9}, "on_each_pair's_order": {"agree": 1900, "disagree": 0, "too_close_to_tell": 180}, "mean_difference": 0.734, "mean_absolute_difference_as_percent_of_the_mean_size": 19.5, "mean_absolute_difference_in_changes_between_members_as_percent_of_their_mean_size": 5.9}, "Hartree–Fock against r²SCAN": {"on_each_member's_sign": {"agree": 52, "disagree": 3, "too_close_to_tell": 12}, "on_each_pair's_order": {"agree": 1982, "disagree": 6, "too_close_to_tell": 223}, "mean_difference": 1.79, "mean_absolute_difference_as_percent_of_the_mean_size": 46.2, "mean_absolute_difference_in_changes_between_members_as_percent_of_their_mean_size": 11.2}}}, {"quantity": "the closest approach at 1000 eV, in Å", "methods_and_checks": [{"for": ["H", "He", "Be", "B", "C", "N", "O", "F", "Ne", "Na", "Mg", "Al", "Si", "P", "S", "Cl", "Ar", "K", "Ca", "Sc", "Ti", "V", "Cr", "Mn", "Fe", "Co", "Ni", "Cu", "Zn", "Ge", "As", "Se", "Br", "Kr", "Rb", "Sr", "Y", "Zr", "Nb", "Mo", "Ru", "Rh", "Pd", "Ag", "Cd", "In", "Sn", "Sb", "Te", "Xe", "Cs", "Ba", "La", "Lu", "Hf", "Ta", "W", "Re", "Os", "Ir", "Pt", "Au", "Hg", "Tl", "Pb", "Bi"], "about": "All-electron calculations in PySCF, spin-unrestricted, with scalar relativity (spin-free X2C), Gaussian nuclei, density fitting and no spin–orbit coupling. The basis is Dyall's uncontracted all-electron triple-zeta one, to which we added even-tempered diffuse functions, and d and f functions in its gaps. It has no counterpoise correction. Of the functionals, r²SCAN is the main one, and only ωB97M-V has a term for dispersion. At each distance r²SCAN searched the spins and the numbers of filled σ, π, δ and φ orbitals, in the like double-zeta basis, with real orbitals and the symmetry C2v. It moved one electron at a time, tried the neighbouring distances' configurations and orbitals, and tried opposite spins on the two atoms. The other methods ranked up to twelve of its configurations within 2 eV of its lowest, in that basis. Its own lowest few and each of theirs were then run in the triple-zeta basis, where each method gives its lowest. They all start from r²SCAN's orbitals, so they can miss a state that it puts higher or lacks, as where Hartree–Fock would part the two spins further, or slide into another of the same symmetry. No solution's stability was tested, so one may be a saddle point, and too high. For each free atom, up to eight within 2 eV were run in every method. A d-block atom was also run from every high-spin filling of its s and d orbitals, and of their hybrids. Under about 100 eV, Hartree–Fock then made a like search of its own for the pair, and gives the lower of its two results. MP2 and CCSD(T) weren't run on that search's states. The turning point of a head-on collision with that energy in the centre-of-mass frame, by interpolating each method's energies. MP2 and CCSD(T) freeze the inner shells of heavy pairs. Hartree–Fock has no correlation, so it's also tallied apart. Pairs of noble gases missed our check against 26 curves of 14 pairs, which were fitted to the scattering of fast beams between 1954 and 1974, and mostly come from one review (Leonas, Sov. Phys. Usp. 15, 266 (1973)). At the middles of those curves, from 0.4 to 78 eV, r²SCAN's closest approach is off by a mean 5.4% (the mark was 5%, the signed mean is +3.7% and the worst 13%), CCSD(T)'s by 5.4% and the ZBL formula's by 9.7%. In its changes between pairs, of a mean 0.61 Å, r²SCAN is off by 21% (the mark was a third), with the right sign in 219 of the 222 over 0.1 Å. Other pairs are unchecked."}, {"for": ["Tc"], "about": "All-electron calculations in PySCF, spin-unrestricted, with scalar relativity (spin-free X2C), Gaussian nuclei, density fitting and no spin–orbit coupling. The basis is Dyall's uncontracted all-electron triple-zeta one, to which we added even-tempered diffuse functions, and d and f functions in its gaps. It has no counterpoise correction. Of the functionals, r²SCAN is the main one, and only ωB97M-V has a term for dispersion. At each distance r²SCAN searched the spins and the numbers of filled σ, π, δ and φ orbitals, in the like double-zeta basis, with real orbitals and the symmetry C2v. It moved one electron at a time, tried the neighbouring distances' configurations and orbitals, and tried opposite spins on the two atoms. The other methods ranked up to twelve of its configurations within 2 eV of its lowest, in that basis. Its own lowest few and each of theirs were then run in the triple-zeta basis, where each method gives its lowest. They all start from r²SCAN's orbitals, so they can miss a state that it puts higher or lacks, as where Hartree–Fock would part the two spins further, or slide into another of the same symmetry. No solution's stability was tested, so one may be a saddle point, and too high. For each free atom, up to eight within 2 eV were run in every method. A d-block atom was also run from every high-spin filling of its s and d orbitals, and of their hybrids. Under about 100 eV, Hartree–Fock then made a like search of its own for the pair, and gives the lower of its two results. MP2 and CCSD(T) weren't run on that search's states. Since r²SCAN doesn't keep Tc's d⁵s², every method, with MP2 and CCSD(T), was also run under about 15 eV from the free atoms' Hartree–Fock orbitals, with Tc in that state and any spins opposed, and gives its lowest result. The turning point of a head-on collision with that energy in the centre-of-mass frame, by interpolating each method's energies. MP2 and CCSD(T) freeze the inner shells of heavy pairs. Hartree–Fock has no correlation, so it's also tallied apart. Pairs of noble gases missed our check against 26 curves of 14 pairs, which were fitted to the scattering of fast beams between 1954 and 1974, and mostly come from one review (Leonas, Sov. Phys. Usp. 15, 266 (1973)). At the middles of those curves, from 0.4 to 78 eV, r²SCAN's closest approach is off by a mean 5.4% (the mark was 5%, the signed mean is +3.7% and the worst 13%), CCSD(T)'s by 5.4% and the ZBL formula's by 9.7%. In its changes between pairs, of a mean 0.61 Å, r²SCAN is off by 21% (the mark was a third), with the right sign in 219 of the 222 over 0.1 Å. Other pairs are unchecked."}], "members": [{"member": "H", "r²SCAN": 0.216, "LDA": 0.216, "PBE0": 0.216, "ωB97M-V": 0.216, "Hartree–Fock": 0.217, "MP2": 0.217, "CCSD(T)": 0.217}, {"member": "He", "r²SCAN": 0.295, "LDA": 0.295, "PBE0": 0.295, "ωB97M-V": 0.295, "Hartree–Fock": 0.296, "MP2": 0.295, "CCSD(T)": 0.295}, {"member": "Be", "r²SCAN": 0.383, "LDA": 0.382, "PBE0": 0.383, "ωB97M-V": 0.384, "Hartree–Fock": 0.385, "MP2": 0.384, "CCSD(T)": 0.384}, {"member": "B", "r²SCAN": 0.414, "LDA": 0.413, "PBE0": 0.414, "ωB97M-V": 0.414, "Hartree–Fock": 0.416, "MP2": 0.415, "CCSD(T)": 0.415}, {"member": "C", "r²SCAN": 0.439, "LDA": 0.437, "PBE0": 0.439, "ωB97M-V": 0.439, "Hartree–Fock": 0.44, "MP2": 0.439, "CCSD(T)": 0.439}, {"member": "N", "r²SCAN": 0.459, "LDA": 0.457, "PBE0": 0.459, "ωB97M-V": 0.459, "Hartree–Fock": 0.461, "MP2": 0.459, "CCSD(T)": 0.459}, {"member": "O", "r²SCAN": 0.475, "LDA": 0.474, "PBE0": 0.475, "ωB97M-V": 0.476, "Hartree–Fock": 0.477, "MP2": 0.476, "CCSD(T)": 0.476}, {"member": "F", "r²SCAN": 0.491, "LDA": 0.49, "PBE0": 0.491, "ωB97M-V": 0.492, "Hartree–Fock": 0.493, "MP2": 0.492, "CCSD(T)": 0.492}, {"member": "Ne", "r²SCAN": 0.508, "LDA": 0.507, "PBE0": 0.508, "ωB97M-V": 0.509, "Hartree–Fock": 0.51, "MP2": 0.51, "CCSD(T)": 0.51}, {"member": "Na", "r²SCAN": 0.524, "LDA": 0.522, "PBE0": 0.524, "ωB97M-V": 0.524, "Hartree–Fock": 0.526, "MP2": 0.525, "CCSD(T)": 0.525}, {"member": "Mg", "r²SCAN": 0.538, "LDA": 0.537, "PBE0": 0.538, "ωB97M-V": 0.539, "Hartree–Fock": 0.541, "MP2": 0.539, "CCSD(T)": 0.54}, {"member": "Al", "r²SCAN": 0.551, "LDA": 0.549, "PBE0": 0.551, "ωB97M-V": 0.551, "Hartree–Fock": 0.554, "MP2": 0.552, "CCSD(T)": 0.552}, {"member": "Si", "r²SCAN": 0.562, "LDA": 0.56, "PBE0": 0.562, "ωB97M-V": 0.563, "Hartree–Fock": 0.565}, {"member": "P", "r²SCAN": 0.572, "LDA": 0.571, "PBE0": 0.572, "ωB97M-V": 0.573, "Hartree–Fock": 0.575, "MP2": 0.574, "CCSD(T)": 0.575}, {"member": "S", "r²SCAN": 0.581, "LDA": 0.579, "PBE0": 0.581, "ωB97M-V": 0.581, "Hartree–Fock": 0.584, "MP2": 0.583, "CCSD(T)": 0.583}, {"member": "Cl", "r²SCAN": 0.589, "LDA": 0.587, "PBE0": 0.589, "ωB97M-V": 0.589, "Hartree–Fock": 0.592, "MP2": 0.59, "CCSD(T)": 0.591}, {"member": "Ar", "r²SCAN": 0.598, "LDA": 0.596, "PBE0": 0.598, "ωB97M-V": 0.598, "Hartree–Fock": 0.6, "MP2": 0.599, "CCSD(T)": 0.599}, {"member": "K", "r²SCAN": 0.604, "LDA": 0.602, "PBE0": 0.604, "ωB97M-V": 0.604, "Hartree–Fock": 0.606, "MP2": 0.605, "CCSD(T)": 0.605}, {"member": "Ca", "r²SCAN": 0.607, "LDA": 0.605, "PBE0": 0.607, "ωB97M-V": 0.608, "Hartree–Fock": 0.61, "MP2": 0.609, "CCSD(T)": 0.609}, {"member": "Sc", "r²SCAN": 0.609, "LDA": 0.607, "PBE0": 0.609, "ωB97M-V": 0.609, "Hartree–Fock": 0.612, "MP2": 0.61, "CCSD(T)": 0.611}, {"member": "Ti", "r²SCAN": 0.61, "LDA": 0.609, "PBE0": 0.61, "ωB97M-V": 0.611, "Hartree–Fock": 0.613, "MP2": 0.611, "CCSD(T)": 0.612}, {"member": "V", "r²SCAN": 0.612, "LDA": 0.61, "PBE0": 0.612, "ωB97M-V": 0.612, "Hartree–Fock": 0.614, "MP2": 0.613, "CCSD(T)": 0.613}, {"member": "Cr", "r²SCAN": 0.615, "LDA": 0.614, "PBE0": 0.615, "ωB97M-V": 0.615, "Hartree–Fock": 0.617, "MP2": 0.616, "CCSD(T)": 0.616}, {"member": "Mn", "r²SCAN": 0.619, "LDA": 0.617, "PBE0": 0.619, "ωB97M-V": 0.619, "Hartree–Fock": 0.621, "MP2": 0.62, "CCSD(T)": 0.62}, {"member": "Fe", "r²SCAN": 0.623, "LDA": 0.621, "PBE0": 0.623, "ωB97M-V": 0.623, "Hartree–Fock": 0.626, "MP2": 0.624, "CCSD(T)": 0.624}, {"member": "Co", "r²SCAN": 0.628, "LDA": 0.627, "PBE0": 0.628, "ωB97M-V": 0.629, "Hartree–Fock": 0.63, "MP2": 0.629, "CCSD(T)": 0.629}, {"member": "Ni", "r²SCAN": 0.634, "LDA": 0.633, "PBE0": 0.634, "ωB97M-V": 0.635, "Hartree–Fock": 0.636, "MP2": 0.635, "CCSD(T)": 0.635}, {"member": "Cu", "r²SCAN": 0.641, "LDA": 0.64, "PBE0": 0.641, "ωB97M-V": 0.642, "Hartree–Fock": 0.643, "MP2": 0.643, "CCSD(T)": 0.643}, {"member": "Zn", "r²SCAN": 0.65, "LDA": 0.649, "PBE0": 0.65, "ωB97M-V": 0.65, "Hartree–Fock": 0.652, "MP2": 0.651, "CCSD(T)": 0.651}, {"member": "Ge", "r²SCAN": 0.666, "LDA": 0.665, "PBE0": 0.666, "ωB97M-V": 0.667, "Hartree–Fock": 0.669, "MP2": 0.668, "CCSD(T)": 0.668}, {"member": "As", "r²SCAN": 0.675, "LDA": 0.673, "PBE0": 0.675, "ωB97M-V": 0.675, "Hartree–Fock": 0.678, "MP2": 0.677, "CCSD(T)": 0.677}, {"member": "Se", "r²SCAN": 0.682, "LDA": 0.681, "PBE0": 0.682, "ωB97M-V": 0.683, "Hartree–Fock": 0.685, "MP2": 0.684, "CCSD(T)": 0.684}, {"member": "Br", "r²SCAN": 0.689, "LDA": 0.687, "PBE0": 0.689, "ωB97M-V": 0.689, "Hartree–Fock": 0.692, "MP2": 0.691, "CCSD(T)": 0.691}, {"member": "Kr", "r²SCAN": 0.695, "LDA": 0.693, "PBE0": 0.695, "ωB97M-V": 0.695, "Hartree–Fock": 0.698, "MP2": 0.697, "CCSD(T)": 0.697}, {"member": "Rb", "r²SCAN": 0.699, "LDA": 0.697, "PBE0": 0.699, "ωB97M-V": 0.699, "Hartree–Fock": 0.702, "MP2": 0.701, "CCSD(T)": 0.701}, {"member": "Sr", "r²SCAN": 0.702, "LDA": 0.7, "PBE0": 0.702, "ωB97M-V": 0.703, "Hartree–Fock": 0.705, "MP2": 0.704, "CCSD(T)": 0.704}, {"member": "Y", "r²SCAN": 0.704, "LDA": 0.703, "PBE0": 0.704, "ωB97M-V": 0.705, "Hartree–Fock": 0.708, "MP2": 0.706, "CCSD(T)": 0.707}, {"member": "Zr", "r²SCAN": 0.706, "LDA": 0.705, "PBE0": 0.706, "ωB97M-V": 0.707, "Hartree–Fock": 0.71, "MP2": 0.708, "CCSD(T)": 0.708}, {"member": "Nb", "r²SCAN": 0.708, "LDA": 0.707, "PBE0": 0.708, "ωB97M-V": 0.709, "Hartree–Fock": 0.712, "MP2": 0.709, "CCSD(T)": 0.71}, {"member": "Mo", "r²SCAN": 0.711, "LDA": 0.709, "PBE0": 0.711, "ωB97M-V": 0.711, "Hartree–Fock": 0.714, "MP2": 0.712, "CCSD(T)": 0.712}, {"member": "Tc", "r²SCAN": 0.713, "LDA": 0.711, "PBE0": 0.713, "ωB97M-V": 0.713, "Hartree–Fock": 0.716, "MP2": 0.714, "CCSD(T)": 0.714}, {"member": "Ru", "r²SCAN": 0.715, "LDA": 0.713, "PBE0": 0.715, "ωB97M-V": 0.715, "Hartree–Fock": 0.718, "MP2": 0.716, "CCSD(T)": 0.717}, {"member": "Rh", "r²SCAN": 0.718, "LDA": 0.716, "PBE0": 0.718, "ωB97M-V": 0.718, "Hartree–Fock": 0.721, "MP2": 0.719, "CCSD(T)": 0.72}, {"member": "Pd", "r²SCAN": 0.722, "LDA": 0.72, "PBE0": 0.722, "ωB97M-V": 0.722, "Hartree–Fock": 0.725, "MP2": 0.723, "CCSD(T)": 0.724}, {"member": "Ag", "r²SCAN": 0.726, "LDA": 0.724, "PBE0": 0.727, "ωB97M-V": 0.727, "Hartree–Fock": 0.73, "MP2": 0.727, "CCSD(T)": 0.728}, {"member": "Cd", "r²SCAN": 0.731, "LDA": 0.729, "PBE0": 0.731, "ωB97M-V": 0.732, "Hartree–Fock": 0.736, "MP2": 0.733, "CCSD(T)": 0.734}, {"member": "In", "r²SCAN": 0.735, "LDA": 0.733, "PBE0": 0.735, "ωB97M-V": 0.736, "Hartree–Fock": 0.74, "MP2": 0.737, "CCSD(T)": 0.738}, {"member": "Sn", "r²SCAN": 0.739, "LDA": 0.737, "PBE0": 0.739, "ωB97M-V": 0.74, "Hartree–Fock": 0.744, "MP2": 0.741, "CCSD(T)": 0.742}, {"member": "Sb", "r²SCAN": 0.743, "LDA": 0.741, "PBE0": 0.743, "ωB97M-V": 0.744, "Hartree–Fock": 0.748, "MP2": 0.745, "CCSD(T)": 0.746}, {"member": "Te", "r²SCAN": 0.746, "LDA": 0.744, "PBE0": 0.746, "ωB97M-V": 0.747, "Hartree–Fock": 0.751, "MP2": 0.748, "CCSD(T)": 0.749}, {"member": "Xe", "r²SCAN": 0.752, "LDA": 0.749, "PBE0": 0.752, "ωB97M-V": 0.753, "Hartree–Fock": 0.757, "MP2": 0.753, "CCSD(T)": 0.755}, {"member": "Cs", "r²SCAN": 0.751, "LDA": 0.749, "PBE0": 0.752, "ωB97M-V": 0.752, "Hartree–Fock": 0.757}, {"member": "Ba", "r²SCAN": 0.75, "LDA": 0.747, "PBE0": 0.75, "ωB97M-V": 0.751, "Hartree–Fock": 0.756}, {"member": "La", "r²SCAN": 0.746, "LDA": 0.744, "PBE0": 0.747, "ωB97M-V": 0.747, "Hartree–Fock": 0.753}, {"member": "Lu", "r²SCAN": 0.745, "LDA": 0.743, "PBE0": 0.745, "ωB97M-V": 0.745, "Hartree–Fock": 0.748, "MP2": 0.745, "CCSD(T)": 0.746}, {"member": "Hf", "r²SCAN": 0.749, "LDA": 0.748, "PBE0": 0.749, "ωB97M-V": 0.75, "Hartree–Fock": 0.752, "MP2": 0.75, "CCSD(T)": 0.751}, {"member": "Ta", "r²SCAN": 0.753, "LDA": 0.752, "PBE0": 0.753, "ωB97M-V": 0.754, "Hartree–Fock": 0.757, "MP2": 0.754, "CCSD(T)": 0.755}, {"member": "W", "r²SCAN": 0.757, "LDA": 0.756, "PBE0": 0.757, "ωB97M-V": 0.758, "Hartree–Fock": 0.761, "MP2": 0.758, "CCSD(T)": 0.759}, {"member": "Re", "r²SCAN": 0.761, "LDA": 0.759, "PBE0": 0.761, "ωB97M-V": 0.762, "Hartree–Fock": 0.765}, {"member": "Os", "r²SCAN": 0.765, "LDA": 0.763, "PBE0": 0.765, "ωB97M-V": 0.765, "Hartree–Fock": 0.768}, {"member": "Ir", "r²SCAN": 0.769, "LDA": 0.767, "PBE0": 0.769, "ωB97M-V": 0.769, "Hartree–Fock": 0.772}, {"member": "Pt", "r²SCAN": 0.773, "LDA": 0.771, "PBE0": 0.773, "ωB97M-V": 0.774, "Hartree–Fock": 0.776}, {"member": "Au", "r²SCAN": 0.778, "LDA": 0.776, "PBE0": 0.778, "ωB97M-V": 0.779, "Hartree–Fock": 0.782, "MP2": 0.78, "CCSD(T)": 0.78}, {"member": "Hg", "r²SCAN": 0.784, "LDA": 0.781, "PBE0": 0.784, "ωB97M-V": 0.784, "Hartree–Fock": 0.787, "MP2": 0.785, "CCSD(T)": 0.786}, {"member": "Tl", "r²SCAN": 0.788, "LDA": 0.785, "PBE0": 0.788, "ωB97M-V": 0.788, "Hartree–Fock": 0.792, "MP2": 0.789, "CCSD(T)": 0.79}, {"member": "Pb", "r²SCAN": 0.791, "LDA": 0.789, "PBE0": 0.791, "ωB97M-V": 0.792, "Hartree–Fock": 0.796, "MP2": 0.793, "CCSD(T)": 0.794}, {"member": "Bi", "r²SCAN": 0.795, "LDA": 0.793, "PBE0": 0.795, "ωB97M-V": 0.796, "Hartree–Fock": 0.8, "MP2": 0.796, "CCSD(T)": 0.797}], "agreement": {"margin": 0.005, "all methods but Hartree–Fock": {"on_each_member's_sign": {"agree": 67, "disagree": 0}, "on_each_pair's_order": {"agree": 2133, "disagree": 0, "too_close_to_tell": 78}}, "all methods": {"on_each_member's_sign": {"agree": 67, "disagree": 0}, "on_each_pair's_order": {"agree": 2131, "disagree": 0, "too_close_to_tell": 80}}, "LDA against r²SCAN": {"on_each_member's_sign": {"agree": 67, "disagree": 0}, "on_each_pair's_order": {"agree": 2139, "disagree": 0, "too_close_to_tell": 72}, "mean_difference": -0.00169, "mean_absolute_difference_as_percent_of_the_mean_size": 0.3, "mean_absolute_difference_in_changes_between_members_as_percent_of_their_mean_size": 0.5}, "PBE0 against r²SCAN": {"on_each_member's_sign": {"agree": 67, "disagree": 0}, "on_each_pair's_order": {"agree": 2140, "disagree": 0, "too_close_to_tell": 71}, "mean_difference": 4.48e-05, "mean_absolute_difference_as_percent_of_the_mean_size": 0.0, "mean_absolute_difference_in_changes_between_members_as_percent_of_their_mean_size": 0.1}, "ωB97M-V against r²SCAN": {"on_each_member's_sign": {"agree": 67, "disagree": 0}, "on_each_pair's_order": {"agree": 2140, "disagree": 0, "too_close_to_tell": 71}, "mean_difference": 0.000537, "mean_absolute_difference_as_percent_of_the_mean_size": 0.1, "mean_absolute_difference_in_changes_between_members_as_percent_of_their_mean_size": 0.4}, "MP2 against r²SCAN": {"on_each_member's_sign": {"agree": 59, "disagree": 0}, "on_each_pair's_order": {"agree": 1658, "disagree": 0, "too_close_to_tell": 53}, "mean_difference": 0.00129, "mean_absolute_difference_as_percent_of_the_mean_size": 0.2, "mean_absolute_difference_in_changes_between_members_as_percent_of_their_mean_size": 0.4}, "CCSD(T) against r²SCAN": {"on_each_member's_sign": {"agree": 59, "disagree": 0}, "on_each_pair's_order": {"agree": 1659, "disagree": 0, "too_close_to_tell": 52}, "mean_difference": 0.00173, "mean_absolute_difference_as_percent_of_the_mean_size": 0.3, "mean_absolute_difference_in_changes_between_members_as_percent_of_their_mean_size": 0.6}, "Hartree–Fock against r²SCAN": {"on_each_member's_sign": {"agree": 67, "disagree": 0}, "on_each_pair's_order": {"agree": 2134, "disagree": 0, "too_close_to_tell": 77}, "mean_difference": 0.00319, "mean_absolute_difference_as_percent_of_the_mean_size": 0.5, "mean_absolute_difference_in_changes_between_members_as_percent_of_their_mean_size": 1.0}}}]}